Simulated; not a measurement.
{"formula": "LiAgOsBr6", "space_group": "P-31c", "property": "magnetic ordering temperature, exchange couplings and magnons", "method": {"name": "r²SCAN+rVV10 fit to collinear orders' energies, with a classical Monte Carlo", "program": "The DFT code and UppASD 6.0.2", "known_error": "On insulators in our tests, it came within a quarter of the measured ordering temperature for 8 of 17, and was mostly too high."}, "notes": ["The couplings are from the energies of collinear orders, with the relaxed crystal held. 8 runs were made, in cells of up to 36 atoms. The k-meshes have 24 to 48 points. The order's distortion, which is averaged out of the structure, is left out of these runs too. It lowers the calculated order, so the model can understate that order's stability and its ordering temperature.", "The Curie–Weiss temperature is much rougher than an ordering temperature, and can have the wrong sign where couplings compete.", "With the same couplings, quantum spins S would have mean-field and Curie–Weiss temperatures (S + 1)/S times as large as these classical ones.", "The values leave out spin–orbit coupling.", "The remaining notes are on the crystal's structure and ground state.", "The ground state's two gaps alone don't show whether spin–orbit coupling has inverted the bands.", "Without a U, the gap in r²SCAN+rVV10 of a compound with moments on an open d shell can be several times too narrow.", "The magnetic orders were compared without spin–orbit coupling, which is strong on Os, and can change which is lowest.", "r²SCAN+rVV10 can choose the wrong magnetic order, or give one to a crystal that really has none."], "caution": "Some of these results are doubtful; see the notes after them.", "values": {"neel_temperature_K": null}, "structure": {"cell": {"a": 6.593, "c": 12.081}, "sites": [["Li", "2c", "1/3", "2/3", 0.25], ["Ag", "2b", 0, 0, 0], ["Os", "2d", "2/3", "1/3", 0.25], ["Br", "12i", 0.0185, 0.3648, 0.6307]], "relaxed_in": "r²SCAN+rVV10", "starting_structure": "a calculated one from the Alexandria database"}, "ground_state": {"method": "r²SCAN+rVV10", "program": "dft", "energy_above_hull_meV_per_atom": 22, "magnetic_order": "antiferromagnetic"}, "notes_on_the_results": {"notes": ["The fit is too poor for any of the figures below to be given as a value. Such a misfit comes from couplings of more than two spins, from orbitals that are filled differently in different orders, or from longer couplings than could be fitted.", "They are fitted to E = −Σ J e·e over pairs of unit vectors, so a positive J favours parallel spins. There are 2 couplings, out to 7.1 Å, which take in those of longer bonds. Of the couplings, 1 is too small to tell from none, and taken as none. The fit misses the energies by 1.8 meV per spin, where those energies span 9.6 meV per spin. The spins are Os 2.0 μB, by the orders' net moments.", "The chief couplings in meV, each with the first atom's number of such neighbours and how their spins lie: Os–Os −1.33 (6 at 7.14 Å, opposed).", "All of one atom's couplings add up to: Os +8.00 meV. In such a sum each counts as positive where it favours this order. In the model, parallel spins lie 8.0 meV per spin above this order, with the structure held.", "In the model this order is stable against every small turn, so no spiral, canting or other order lies lower.", "In a classical Monte Carlo (UppASD) it orders at 22 K, against 31 K in mean field. The Curie–Weiss temperature is −31 K for these classical spins.", "Magnons, by UppASD's linear spin-wave theory without anisotropy: their band is 8.0 meV wide, and long waves travel at 7.3 km/s in the fastest direction and 3.3 in the slowest.", "The remaining notes are on the crystal's structure and ground state.", "A distortion to a lower symmetry shifts atoms by up to 0.02 Å, which is averaged out in the structure that is given."]}, "run_times": {"this_property": ["r²SCAN+rVV10 single point, 8 runs (36 atoms, spin-polarised): from 19 s (48 k-points) to 83 s (24 k-points) on 16 vCPUs (Intel Xeon), summing to 5.5 min.", "UppASD, classical Heisenberg Monte Carlo temperature scan with the model's ground state and spin waves (4 spins and 12 couplings per cell, supercells of some thousands of spins): 15 s on 16 vCPUs (Intel Xeon).", "Together these used 91 vCPU-minutes."]}}